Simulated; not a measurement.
{"material": "amorphous SiO₂/largely crystalline HfO₂ with an oxide layer of Rb, at 10.9×10¹⁴ cations/cm²", "family": "thinner and thicker dipole layers between amorphous silica and largely crystalline hafnia", "design": {"dopant": "Rb", "codopant": null, "share": 50, "cations": 12}, "added_cations_1e14_per_cm2": {"Rb": 10.88}, "method": "Learned potentials made this structure. NEP89 quenched the two films, and PET-MAD relaxed them, and then, with every mass set to 25 u, melted the middle of the stack at 5000 K, held it at 3200 K for 4.5 ps, cooled it to 1400 K in 9 ps and then to 100 K, and relaxed it. r²SCAN at 500 eV (PAW, Γ point, dipole correction) then relaxed it for up to 12 steps, towards 0.12 eV/Å. Atoms tagged 0 stayed where the potentials put them, and those tagged 2 moved as one body. The undoped stacks' and crystalline oxides' values were calculated beforehand in the DFT code, with the same PAW files. A threshold shift is the vacuum step of a blank, which is the same stack with a layer of HfO₂, less this stack's. The blank's layer has as many cations as this one. What HSE06 adds to the blank is taken from a blank with eight. No cell was tested for whether bonds still join the silica to the hafnia.", "check_against_measurements": "At this dose the method failed its check. With La, Al and Y, mean shifts from the blank were 0.37 V off, where predicting no shift gives 0.29, though the three came out in the measured order. From the stack with no layer, which wasn't the check's zero, they were 0.20 V off. The measured values were interpolated or scaled from other doses, and the other elements and quantities are unchecked at this one. No measured shift was compared for Rb.", "limits": "There is no silicon channel, gate metal or fixed charge, and the layer was put at the interface by hand. The potentials have no explicit long-range electrostatics. PET-MAD's energies favour large dipoles more than r²SCAN's do, so it probably exaggerates differences between layers. The slab's free faces can set its gap. The melt's height is fixed by an assumed volume for each oxide, which the added thickness mostly repeats.", "note": "This is one small glass. Its step scatters from glass to glass by 0.6 to 1.2 V, depending on the layer, so only the mean of many is a prediction. A state's shares are as the DFT code divides it among the atoms, and another division would give other shares.", "zero_of_the_shifts": "The blank only adds HfO₂ to HfO₂, which should shift nothing, yet its vacuum step lies 0.41 ± 0.05 V from that of the stack with no layer, for an unknown cause. So the zero of these shifts is unsure by about that much, and those from the blank were mostly more negative than the measured ones.", "threshold_shift_of_all_cells_V": {"mean": -2.973, "standard_error": 0.124, "cells": 98, "mean_from_the_stack_with_no_layer": -2.576}, "r2SCAN": {"vacuum_step_hafnia_less_silica_eV": -1.136, "slab_gap_eV": 4.1, "highest_filled_state_shares": {"O": 0.94, "Si": 0.03, "Hf": 0.0, "Rb": 0.02}, "lowest_empty_state_shares": {"O": 0.41, "Si": 0.0, "Hf": 0.57, "Rb": 0.01}, "threshold_shift_V": -0.734, "largest_force_left_eV_per_angstrom": 0.088, "dopants": {"Rb": {"effective_coordination_number": 5.42, "oxygen_bond_angstrom": 2.908, "share_of_its_oxygens_on_Si": 0.57, "share_of_its_oxygens_on_Hf": 0.55}}, "Si_O_Si_bridges": 42, "oxygens_on_one_Si": 12, "O_O_bonds": 0}, "structure_from_the_learned_potentials": {"cell_angstrom": [10.5, 10.5, 31.0], "elements": "O Si Si O Si Si O O O O O O O O Si Si O Si O O Si O Si O O O O O O O O O Si Si Si Si O Si O O O O O O O O O Si Si Si O O Si O Si Si Si O O Si O Si O O O O O O O O Si O O O O Hf O Hf Hf O O Hf O O Hf O O O O O O O O O Hf O O O O Hf Hf O Hf Hf Hf O O Hf O Hf O O Hf Hf Hf O Hf O Hf Hf O Hf O O O O O O O O O O O O Hf O O Hf O O Hf Hf O O O O Rb O Rb Rb Rb Rb Rb O Rb Rb Rb O Rb O Rb Rb", "tags": "001111010100100111101010100001111000001110011111100001000101111000001001212112212111211222221112121212211222212222211212111111122121111222211212111111111111111111", "positions_angstrom": [[3.792, 8.636, 7.799], [7.759, 6.128, 6.066], [9.77, 1.144, 9.595], [6.172, 0.484, 10.332], [0.105, 8.757, 9.175], [4.846, 8.149, 16.198], [2.529, 9.743, 5.87], [4.014, 5.282, 10.02], [0.84, 8.974, 7.673], [9.627, 7.347, 9.137], [9.82, 1.981, 8.202], [0.315, 0.647, 6.182], [1.039, 8.534, 10.402], [5.934, 2.507, 5.776], [5.158, 8.145, 8.54], [2.767, 2.808, 11.563], [7.822, 3.686, 12.12], [3.198, 1.111, 9.21], [2.472, 1.435, 12.418], [5.305, 6.587, 8.158], [0.768, 1.706, 12.137], [7.894, 6.068, 7.677], [4.512, 5.21, 11.61], [7.062, 10.428, 5.73], [6.47, 3.074, 9.839], [6.581, 5.103, 5.618], [7.075, 1.338, 7.928], [5.059, 8.904, 5.493], [7.426, 7.683, 5.657], [5.198, 8.48, 10.1], [2.697, 5.054, 15.031], [4.061, 3.646, 12.025], [7.92, 3.465, 10.549], [0.003, 4.905, 6.205], [1.467, 10.311, 6.955], [2.9, 5.617, 5.999], [6.392, 8.9, 7.798], [5.436, 4.038, 6.083], [3.574, 6.092, 12.645], [5.184, 9.751, 12.418], [8.684, 2.027, 10.398], [0.161, 3.307, 6.052], [8.515, 2.015, 5.879], [6.034, 5.569, 11.768], [4.019, 7.382, 14.985], [0.552, 1.166, 10.598], [2.889, 2.514, 9.974], [7.518, 7.053, 17.351], [6.09, 1.621, 9.165], [7.073, 1.446, 6.309], [10.377, 5.223, 7.804], [4.625, 1.343, 8.507], [3.629, 8.592, 6.163], [8.689, 4.804, 9.832], [6.535, 8.962, 6.159], [9.963, 1.967, 6.582], [4.356, 5.309, 8.423], [5.325, 5.114, 14.419], [9.2, 5.596, 5.484], [3.872, 5.847, 14.333], [3.537, 10.455, 10.313], [5.01, 9.945, 10.88], [9.531, 10.046, 9.304], [1.372, 5.433, 5.531], [4.016, 4.548, 5.412], [2.956, 5.472, 7.625], [5.168, 4.098, 7.699], [2.117, 0.875, 8.029], [1.232, 3.361, 11.876], [3.246, 7.139, 5.591], [9.157, 5.873, 8.657], [10.388, 1.224, 13.307], [4.178, 7.447, 25.588], [3.867, 1.147, 21.28], [0.681, 10.261, 25.543], [5.643, 0.155, 21.527], [7.53, 6.102, 21.377], [0.68, 3.641, 24.053], [4.181, 8.893, 24.066], [10.259, 3.431, 17.174], [5.932, 5.056, 23.572], [2.43, 2.792, 21.326], [7.702, 3.683, 21.915], [5.965, 3.671, 19.901], [4.18, 3.64, 24.055], [9.395, 9.289, 19.818], [7.436, 1.039, 21.253], [5.932, 10.306, 23.581], [0.68, 5.006, 25.528], [7.678, 10.26, 25.542], [7.682, 5.008, 25.528], [2.43, 5.055, 23.572], [9.447, 1.414, 19.789], [9.181, 3.965, 19.678], [2.407, 10.023, 21.425], [7.678, 2.203, 25.584], [2.156, 3.262, 19.468], [7.678, 7.447, 25.587], [7.401, 2.386, 17.962], [5.929, 6.303, 25.158], [7.173, 5.006, 13.522], [4.178, 2.201, 25.586], [0.68, 8.894, 24.068], [0.443, 2.367, 18.761], [8.335, 3.766, 16.945], [2.431, 2.526, 23.771], [9.43, 7.78, 23.776], [7.68, 8.894, 24.067], [9.429, 10.306, 23.586], [5.813, 4.951, 21.373], [5.929, 7.78, 23.775], [2.429, 10.307, 23.584], [9.429, 6.301, 25.158], [9.428, 1.059, 25.167], [2.43, 6.302, 25.158], [0.64, 9.192, 21.956], [9.366, 4.924, 21.415], [0.68, 2.203, 25.583], [9.486, 0.018, 21.299], [5.929, 1.055, 25.165], [5.664, 9.865, 19.725], [8.274, 7.734, 20.438], [8.261, 6.531, 13.509], [4.278, 9.082, 21.951], [0.694, 3.844, 21.901], [4.086, 3.854, 21.949], [1.189, 1.127, 21.093], [9.429, 2.528, 23.773], [4.184, 10.259, 25.54], [7.934, 3.836, 15.049], [4.181, 5.006, 25.528], [4.792, 6.415, 20.458], [1.215, 1.006, 17.749], [2.813, 8.938, 19.8], [4.648, 8.161, 19.534], [9.431, 5.055, 23.571], [5.928, 2.527, 23.772], [7.679, 3.642, 24.054], [2.43, 7.781, 23.776], [7.796, 9.05, 21.9], [7.695, 2.64, 19.996], [2.43, 1.057, 25.166], [9.929, 6.62, 20.596], [0.68, 7.447, 25.587], [7.535, 5.443, 17.544], [4.161, 7.745, 17.653], [1.282, 5.832, 10.539], [6.984, 7.637, 18.839], [5.775, 1.708, 13.502], [7.695, 7.78, 11.122], [7.758, 10.236, 17.699], [4.576, 4.832, 17.626], [3.985, 0.95, 17.993], [6.32, 7.39, 16.275], [2.454, 9.054, 12.734], [1.5, 2.395, 15.246], [0.828, 8.709, 17.877], [5.04, 9.707, 16.007], [7.415, 8.985, 14.281], [8.89, 7.702, 16.907], [2.092, 6.414, 21.256], [0.02, 5.913, 15.046]]}, "structure_after_r2SCAN": {"cell_angstrom": [10.5, 10.5, 31.0], "elements": "O Si Si O Si Si O O O O O O O O Si Si O Si O O Si O Si O O O O O O O O O Si Si Si Si O Si O O O O O O O O O Si Si Si O O Si O Si Si Si O O Si O Si O O O O O O O O Si O O O O Hf O Hf Hf O O Hf O O Hf O O O O O O O O O Hf O O O O Hf Hf O Hf Hf Hf O O Hf O Hf O O Hf Hf Hf O Hf O Hf Hf O Hf O O O O O O O O O O O O Hf O O Hf O O Hf Hf O O O O Rb O Rb Rb Rb Rb Rb O Rb Rb Rb O Rb O Rb Rb", "tags": "001111010100100111101010100001111000001110011111100001000101111000001001212112212111211222221112121212211222212222211212111111122121111222211212111111111111111111", "positions_angstrom": [[3.792, 8.636, 7.799], [7.759, 6.128, 6.066], [9.747, 1.142, 9.588], [6.182, 0.458, 10.306], [0.077, 8.771, 9.156], [4.461, 8.771, 15.872], [2.529, 9.743, 5.87], [3.938, 5.302, 9.99], [0.84, 8.974, 7.673], [9.62, 7.355, 9.118], [9.82, 1.981, 8.202], [0.315, 0.647, 6.182], [0.987, 8.57, 10.405], [5.934, 2.507, 5.776], [5.158, 8.145, 8.54], [2.681, 2.867, 11.537], [7.796, 3.801, 12.121], [3.198, 1.125, 9.21], [2.445, 1.488, 12.401], [5.305, 6.587, 8.158], [0.742, 1.651, 12.096], [7.894, 6.068, 7.677], [4.4, 5.311, 11.575], [7.062, 10.428, 5.73], [6.479, 3.061, 9.848], [6.581, 5.103, 5.618], [7.075, 1.338, 7.928], [5.059, 8.904, 5.493], [7.426, 7.683, 5.657], [5.175, 8.485, 10.099], [2.508, 5.457, 14.906], [3.892, 3.787, 12.062], [7.914, 3.487, 10.573], [0.003, 4.905, 6.205], [1.467, 10.311, 6.955], [2.9, 5.617, 5.999], [6.392, 8.9, 7.798], [5.436, 4.038, 6.083], [3.478, 6.305, 12.503], [5.182, 9.774, 12.418], [8.712, 2.058, 10.432], [0.161, 3.307, 6.052], [8.515, 2.015, 5.879], [5.938, 5.616, 11.703], [3.766, 7.786, 14.745], [0.554, 1.107, 10.56], [2.881, 2.536, 9.967], [7.168, 7.738, 16.997], [6.092, 1.615, 9.166], [7.073, 1.446, 6.309], [10.377, 5.223, 7.804], [4.625, 1.343, 8.507], [3.629, 8.592, 6.163], [8.685, 4.812, 9.828], [6.535, 8.962, 6.159], [9.963, 1.967, 6.582], [4.356, 5.309, 8.423], [5.177, 5.506, 14.372], [9.2, 5.596, 5.484], [3.718, 6.202, 14.201], [3.534, 10.481, 10.323], [5.008, 9.952, 10.88], [9.488, 10.052, 9.27], [1.372, 5.433, 5.531], [4.016, 4.548, 5.412], [2.956, 5.472, 7.625], [5.168, 4.098, 7.699], [2.117, 0.875, 8.029], [1.107, 3.324, 11.828], [3.246, 7.139, 5.591], [9.157, 5.873, 8.657], [10.368, 1.09, 13.244], [3.708, 8.162, 25.328], [3.462, 1.852, 21.022], [0.21, 10.977, 25.283], [5.174, 0.798, 21.261], [7.093, 6.817, 21.144], [0.21, 4.357, 23.793], [3.71, 9.608, 23.806], [9.859, 4.064, 17.054], [5.462, 5.772, 23.311], [2.025, 3.524, 21.073], [7.244, 4.391, 21.675], [5.512, 4.402, 19.67], [3.709, 4.356, 23.795], [8.916, 9.985, 19.533], [6.945, 1.72, 21.062], [5.462, 11.022, 23.321], [0.209, 5.722, 25.268], [7.207, 10.976, 25.282], [7.212, 5.723, 25.268], [1.96, 5.771, 23.312], [8.996, 2.134, 19.654], [8.63, 4.684, 19.392], [1.953, 10.743, 21.137], [7.207, 2.918, 25.324], [1.768, 4.025, 19.229], [7.207, 8.163, 25.326], [6.89, 2.986, 17.819], [5.459, 7.018, 24.898], [7.025, 5.159, 13.467], [3.708, 2.916, 25.326], [0.21, 9.61, 23.808], [0.07, 3.009, 18.637], [7.92, 4.336, 16.852], [1.96, 3.242, 23.511], [8.96, 8.496, 23.516], [7.21, 9.61, 23.807], [8.958, 11.022, 23.326], [5.366, 5.682, 21.13], [5.459, 8.495, 23.515], [1.959, 11.023, 23.324], [8.959, 7.017, 24.898], [8.958, 1.775, 24.907], [1.959, 7.018, 24.898], [0.178, 9.943, 21.682], [8.911, 5.61, 21.143], [0.21, 2.919, 25.323], [8.946, 0.664, 21.06], [5.459, 1.771, 24.905], [5.26, 10.492, 19.448], [7.841, 8.397, 20.138], [8.181, 6.634, 13.513], [3.794, 9.779, 21.697], [0.227, 4.534, 21.622], [3.65, 4.588, 21.699], [0.841, 1.872, 20.7], [8.958, 3.243, 23.512], [3.714, 10.974, 25.28], [7.617, 3.945, 14.994], [3.71, 5.722, 25.268], [4.346, 7.132, 20.204], [0.814, 1.677, 17.58], [2.386, 9.644, 19.509], [4.197, 8.83, 19.224], [8.96, 5.771, 23.31], [5.458, 3.243, 23.512], [7.208, 4.358, 23.794], [1.96, 8.497, 23.516], [7.341, 9.728, 21.62], [7.205, 3.312, 19.815], [1.959, 1.773, 24.906], [9.487, 7.292, 20.304], [0.21, 8.163, 25.327], [7.111, 6.121, 17.004], [3.845, 8.315, 17.353], [1.172, 5.905, 10.698], [6.631, 8.23, 18.51], [5.182, 1.664, 13.768], [7.66, 7.79, 11.051], [7.336, 10.894, 17.374], [4.135, 5.414, 17.435], [3.572, 1.653, 17.724], [6.054, 8.336, 15.94], [2.355, 9.182, 12.681], [0.925, 3.0, 15.035], [0.421, 9.471, 17.592], [4.323, 10.333, 15.659], [7.811, 9.394, 13.984], [8.582, 8.36, 16.625], [1.638, 7.126, 20.98], [-0.137, 6.47, 15.258]]}, "run_times": ["melt and quench of 2 cells with the learned potential PET-MAD, 64 runs (162 atoms): 3,650 to 7,437 s each on 4 vCPUs (AMD EPYC).", "r²SCAN relaxation, 106 runs (162 atoms): 187 to 972 s each on 16 vCPUs (AMD EPYC, Intel Xeon).", "HSE06 single point, 4 runs (162 atoms): 448 to 1,031 s each on 16 vCPUs (AMD EPYC, Intel Xeon).", "r²SCAN relaxation (162 atoms): 435 s on 16 vCPUs (AMD EPYC)."]}